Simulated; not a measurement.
{"series": "Ions by the loss of Br from MoOₙBr, in the gas", "what_changes": "the number of O ligands, n", "about": "These values are gathered from the members' own records, and the series may have further members that aren't given here. A pair of members is compared in the methods that have both. The methods disagree on it if two put it in opposite orders, each by more than any stated margin, and it's otherwise too close to tell if one is within that margin. Signs are counted likewise. A percentage is null where the mean size is within the margin. Agreement between methods doesn't show that they're right.", "quantities": [{"quantity": "the threshold at 0 K of dissociative attachment, with the electron on what is lost, in eV", "methods_and_checks": ["A threshold is the least energy that an electron has to bring for the parts at rest, with no barrier or resonance calculated, and a negative one means that the step gives out energy. Single points in PySCF, in a triple-zeta basis with diffuse functions (quadruple zeta for CCSD(T)), on ωB97X-D3(BJ) structures, with a shared spin–orbit shift and, unless the value is vertical, zero-point energy. A member may never have been made. Each ion has the lowest form that any start reached. Other isomers weren't searched for, and may lie lower. Thresholds of attachment aren't checked against measurements."], "members": [{"member": "e⁻ + MoBr → Mo + Br⁻", "ωB97M-V": -0.02, "PBE0-D3(BJ)": -0.06, "r²SCAN-D4": -0.11, "B2GP-PLYP-D3(BJ)": 0.08, "CCSD(T)": -0.1}, {"member": "e⁻ + MoOBr → MoO + Br⁻", "ωB97M-V": 0.8, "PBE0-D3(BJ)": 0.8, "r²SCAN-D4": 0.79, "B2GP-PLYP-D3(BJ)": 0.97, "CCSD(T)": 0.86}, {"member": "e⁻ + MoO2Br → MoO2 + Br⁻", "ωB97M-V": 0.59, "PBE0-D3(BJ)": 0.66, "r²SCAN-D4": 0.71, "B2GP-PLYP-D3(BJ)": 0.83, "CCSD(T)": 0.72}], "agreement": {"margin": 0.05, "all methods": {"on_each_member's_sign": {"agree": 2, "disagree": 1}, "on_each_pair's_order": {"agree": 3, "disagree": 0}}, "PBE0-D3(BJ) against ωB97M-V": {"on_each_member's_sign": {"agree": 2, "disagree": 0, "too_close_to_tell": 1}, "on_each_pair's_order": {"agree": 3, "disagree": 0}, "mean_difference": 0.01, "mean_absolute_difference_as_percent_of_the_mean_size": 7.8, "mean_absolute_difference_in_changes_between_members_as_percent_of_their_mean_size": 13.4}, "r²SCAN-D4 against ωB97M-V": {"on_each_member's_sign": {"agree": 2, "disagree": 0, "too_close_to_tell": 1}, "on_each_pair's_order": {"agree": 3, "disagree": 0}, "mean_difference": 0.00667, "mean_absolute_difference_as_percent_of_the_mean_size": 15.6, "mean_absolute_difference_in_changes_between_members_as_percent_of_their_mean_size": 25.6}, "B2GP-PLYP-D3(BJ) against ωB97M-V": {"on_each_member's_sign": {"agree": 2, "disagree": 0, "too_close_to_tell": 1}, "on_each_pair's_order": {"agree": 3, "disagree": 0}, "mean_difference": 0.17, "mean_absolute_difference_as_percent_of_the_mean_size": 36.2, "mean_absolute_difference_in_changes_between_members_as_percent_of_their_mean_size": 17.1}, "CCSD(T) against ωB97M-V": {"on_each_member's_sign": {"agree": 2, "disagree": 0, "too_close_to_tell": 1}, "on_each_pair's_order": {"agree": 3, "disagree": 0}, "mean_difference": 0.0367, "mean_absolute_difference_as_percent_of_the_mean_size": 19.1, "mean_absolute_difference_in_changes_between_members_as_percent_of_their_mean_size": 25.6}}}, {"quantity": "the threshold at 0 K of dissociative ionisation, in eV", "methods_and_checks": ["A threshold is the least energy that an electron has to bring for the parts at rest, with no barrier or resonance calculated, and a negative one means that the step gives out energy. Single points in PySCF, in a triple-zeta basis with diffuse functions (quadruple zeta for CCSD(T)), on ωB97X-D3(BJ) structures, with a shared spin–orbit shift and, unless the value is vertical, zero-point energy. A member may never have been made. Each ion has the lowest form that any start reached. Other isomers weren't searched for, and may lie lower. The check that follows covers only the members that are marked as within it. On 16 measured thresholds of dissociative ionisation (of halomethanes, three hydrides and three carbonyls), ωB97M-V is off by a mean of 0.25 eV (2.1%), which passes the limit of 3% that was set beforehand, as do its trends."], "members": [{"member": "e⁻ + MoBr → Mo⁺ + Br + 2 e⁻", "note": "The spin–orbit shift, which is only rough for a transition metal's ions, is 0.15 eV for this value.", "ωB97M-V": 10.12, "PBE0-D3(BJ)": 10.4, "r²SCAN-D4": 10.69, "B2GP-PLYP-D3(BJ)": 10.29, "CCSD(T)": 10.24}, {"member": "e⁻ + MoOBr → MoO⁺ + Br + 2 e⁻", "note": "The methods disagree on the spin of MoO⁺: the doublet is lower in ωB97M-V, by up to 0.10 eV. The relaxed MoO⁺ is taken as the quartet in every method.", "ωB97M-V": 11.57, "PBE0-D3(BJ)": 11.69, "r²SCAN-D4": 11.79, "B2GP-PLYP-D3(BJ)": 11.6, "CCSD(T)": 11.54}, {"member": "e⁻ + MoO2Br → MoO2⁺ + Br + 2 e⁻", "note": "In the reference determinant of B2GP-PLYP-D3(BJ), MoO2⁺ is a mixture of spins (⟨S²⟩ is 0.91, against 0.75 for a pure doublet), which makes B2GP-PLYP-D3(BJ) less sure.", "ωB97M-V": 12.46, "PBE0-D3(BJ)": 12.6, "r²SCAN-D4": 12.68, "B2GP-PLYP-D3(BJ)": 12.66, "CCSD(T)": 12.44}], "agreement": {"margin": 0.05, "all methods": {"on_each_member's_sign": {"agree": 3, "disagree": 0}, "on_each_pair's_order": {"agree": 3, "disagree": 0}}, "PBE0-D3(BJ) against ωB97M-V": {"on_each_member's_sign": {"agree": 3, "disagree": 0}, "on_each_pair's_order": {"agree": 3, "disagree": 0}, "mean_difference": 0.18, "mean_absolute_difference_as_percent_of_the_mean_size": 1.6, "mean_absolute_difference_in_changes_between_members_as_percent_of_their_mean_size": 6.8}, "r²SCAN-D4 against ωB97M-V": {"on_each_member's_sign": {"agree": 3, "disagree": 0}, "on_each_pair's_order": {"agree": 3, "disagree": 0}, "mean_difference": 0.337, "mean_absolute_difference_as_percent_of_the_mean_size": 3.0, "mean_absolute_difference_in_changes_between_members_as_percent_of_their_mean_size": 15.0}, "B2GP-PLYP-D3(BJ) against ωB97M-V": {"on_each_member's_sign": {"agree": 3, "disagree": 0}, "on_each_pair's_order": {"agree": 3, "disagree": 0}, "mean_difference": 0.133, "mean_absolute_difference_as_percent_of_the_mean_size": 1.2, "mean_absolute_difference_in_changes_between_members_as_percent_of_their_mean_size": 7.3}, "CCSD(T) against ωB97M-V": {"on_each_member's_sign": {"agree": 3, "disagree": 0}, "on_each_pair's_order": {"agree": 3, "disagree": 0}, "mean_difference": 0.0233, "mean_absolute_difference_as_percent_of_the_mean_size": 0.5, "mean_absolute_difference_in_changes_between_members_as_percent_of_their_mean_size": 6.4}}}, {"quantity": "the threshold at 0 K of dissociative attachment, with the electron on what remains, in eV", "methods_and_checks": ["A threshold is the least energy that an electron has to bring for the parts at rest, with no barrier or resonance calculated, and a negative one means that the step gives out energy. Single points in PySCF, in a triple-zeta basis with diffuse functions (quadruple zeta for CCSD(T)), on ωB97X-D3(BJ) structures, with a shared spin–orbit shift and, unless the value is vertical, zero-point energy. A member may never have been made. Each ion has the lowest form that any start reached. Other isomers weren't searched for, and may lie lower. Thresholds of attachment aren't checked against measurements."], "members": [{"member": "e⁻ + MoBr → Mo⁻ + Br", "note": "The spin–orbit shift, which is only rough for a transition metal's ions, is 0.15 eV for this value.", "ωB97M-V": 2.59, "PBE0-D3(BJ)": 2.85, "r²SCAN-D4": 2.89, "B2GP-PLYP-D3(BJ)": 2.75, "CCSD(T)": 2.46}, {"member": "e⁻ + MoOBr → MoO⁻ + Br", "note": "The methods disagree on the spin of MoO⁻: the sextet is lower in PBE0-D3(BJ) and r²SCAN-D4, by up to 0.23 eV. The relaxed MoO⁻ is taken as the quartet in every method.", "ωB97M-V": 2.85, "PBE0-D3(BJ)": 3.14, "r²SCAN-D4": 3.24, "B2GP-PLYP-D3(BJ)": 3.15, "CCSD(T)": 2.89}, {"member": "e⁻ + MoO2Br → MoO2⁻ + Br", "ωB97M-V": 1.74, "PBE0-D3(BJ)": 1.86, "r²SCAN-D4": 2.07, "B2GP-PLYP-D3(BJ)": 2.19, "CCSD(T)": 1.91}], "agreement": {"margin": 0.05, "all methods": {"on_each_member's_sign": {"agree": 3, "disagree": 0}, "on_each_pair's_order": {"agree": 3, "disagree": 0}}, "PBE0-D3(BJ) against ωB97M-V": {"on_each_member's_sign": {"agree": 3, "disagree": 0}, "on_each_pair's_order": {"agree": 3, "disagree": 0}, "mean_difference": 0.223, "mean_absolute_difference_as_percent_of_the_mean_size": 9.3, "mean_absolute_difference_in_changes_between_members_as_percent_of_their_mean_size": 15.3}, "r²SCAN-D4 against ωB97M-V": {"on_each_member's_sign": {"agree": 3, "disagree": 0}, "on_each_pair's_order": {"agree": 3, "disagree": 0}, "mean_difference": 0.34, "mean_absolute_difference_as_percent_of_the_mean_size": 14.2, "mean_absolute_difference_in_changes_between_members_as_percent_of_their_mean_size": 8.1}, "B2GP-PLYP-D3(BJ) against ωB97M-V": {"on_each_member's_sign": {"agree": 3, "disagree": 0}, "on_each_pair's_order": {"agree": 3, "disagree": 0}, "mean_difference": 0.303, "mean_absolute_difference_as_percent_of_the_mean_size": 12.7, "mean_absolute_difference_in_changes_between_members_as_percent_of_their_mean_size": 26.1}, "CCSD(T) against ωB97M-V": {"on_each_member's_sign": {"agree": 3, "disagree": 0}, "on_each_pair's_order": {"agree": 3, "disagree": 0}, "mean_difference": 0.0267, "mean_absolute_difference_as_percent_of_the_mean_size": 4.7, "mean_absolute_difference_in_changes_between_members_as_percent_of_their_mean_size": 27.0}}}]}